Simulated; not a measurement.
{"material": "amorphous Ge₅₀Sb₂₀S₃₀", "nominal_atomic_percent": {"Ge": 50.0, "S": 30.0, "Sb": 20.0}, "how_its_cells_were_made": "A learned potential (a NEP) cooled 6 melts of about 100 atoms (starting temperature 1200 K) at 0.7 K/ps, under 0.3 GPa, and another, PET-MAD, annealed them. VASP, in r²SCAN+rVV10 without spin, then relaxed each glass's atoms and volume at 0 K. The melts were cooled under a load, which was chosen to bring six trial glasses near their measured densities. So fast a quench leaves more disorder than a real glass has, and the composition may really crystallise or unmix.", "cell": "Number 6 of 6. One cell's values scatter about the glass's.", "atoms_in_the_cell": {"Ge": 50, "S": 30, "Sb": 20}, "structure": {"method": "A learned potential's quench, last relaxed in r²SCAN+rVV10 by our DFT code.", "cubic_cell_side_angstrom": 13.679, "positions_angstrom": {"Ge": [[4.31, 6.93, 5.64], [6.96, 2.17, 8.11], [2.53, 0.38, 7.98], [7.72, 1.96, 13.04], [1.4, 7.2, 1.94], [4.54, 4.88, 7.02], [8.4, 0.19, 7.5], [10.82, 11.74, 1.57], [8.03, 5.93, 3.8], [3.53, 8.93, 11.31], [12.59, 3.84, 11.9], [0.92, 1.2, 6.35], [6.7, 3.85, 3.61], [5.36, 1.68, 10.0], [4.15, 0.08, 3.69], [0.52, 3.59, 6.68], [10.29, 6.01, 2.7], [9.46, 7.21, 6.81], [12.66, 8.07, 7.72], [11.62, 6.2, 6.58], [6.7, 12.57, 4.36], [3.07, 2.28, 9.4], [3.45, 11.71, 2.5], [0.18, 3.54, 0.49], [6.78, 11.39, 10.11], [5.58, 5.19, 11.39], [9.32, 3.94, 13.56], [5.0, 12.95, 10.65], [2.14, 1.66, 4.22], [7.36, 10.45, 5.74], [12.98, 5.45, 10.07], [4.79, 6.64, 3.2], [5.73, 8.74, 6.65], [12.27, 13.58, 13.1], [1.57, 1.79, 11.25], [7.73, 6.49, 11.83], [6.59, 7.74, 8.76], [6.9, 0.92, 1.52], [1.37, 7.81, 7.88], [5.87, 9.16, 10.63], [9.93, 10.46, 8.59], [3.45, 11.24, 5.75], [12.21, 6.09, 4.24], [11.98, 7.68, 10.04], [7.83, 11.52, 7.93], [0.26, 0.45, 3.08], [6.02, 5.3, 8.94], [1.67, 5.98, 9.53], [2.46, 4.24, 8.06], [2.64, 12.49, 9.88]], "S": [[3.58, 7.83, 1.71], [10.34, 3.98, 11.57], [2.79, 10.18, 13.03], [1.26, 11.3, 5.53], [4.19, 10.14, 7.6], [5.75, 2.87, 11.97], [2.13, 7.58, 5.8], [4.99, 4.55, 2.36], [4.78, 1.43, 1.97], [7.97, 4.06, 8.82], [7.4, 12.48, 2.14], [8.49, 0.82, 11.29], [2.12, 3.17, 12.9], [1.95, 5.27, 2.99], [1.52, 13.23, 11.69], [0.12, 1.1, 0.86], [7.9, 5.77, 6.04], [10.82, 4.08, 1.57], [8.13, 2.44, 2.68], [9.57, 9.93, 1.18], [8.28, 0.4, 5.26], [10.27, 0.06, 0.8], [4.96, 13.22, 12.89], [6.81, 7.67, 3.03], [8.2, 5.82, 0.27], [12.8, 11.5, 0.54], [6.96, 8.52, 12.52], [13.13, 2.01, 10.6], [4.38, 10.24, 3.99], [10.96, 11.88, 3.77]], "Sb": [[10.72, 0.81, 8.68], [0.4, 6.94, 13.11], [11.41, 0.64, 4.06], [11.94, 4.03, 8.02], [13.31, 9.4, 11.64], [2.95, 6.36, 11.81], [11.24, 8.06, 1.11], [11.63, 10.25, 6.58], [8.62, 12.12, 11.97], [11.1, 12.01, 10.36], [0.11, 3.99, 3.97], [1.74, 9.88, 9.63], [13.13, 8.47, 3.38], [9.55, 9.09, 4.96], [0.77, 11.44, 2.99], [5.52, 2.72, 5.86], [9.24, 7.94, 9.4], [4.91, 10.99, 0.33], [12.41, 13.42, 6.62], [4.72, 13.42, 6.65]]}}, "density": {"method": "The volume that VASP's r²SCAN+rVV10 gave after the learned potential's quench.", "known_error": "It was about 4% under the measured density in 32 chalcogenide glasses and films.", "g_per_cm3": 4.56}, "thermal_conductivity": {"method": "Calculated by the harmonic theory of Allen and Feldman, in r²SCAN+rVV10 without spin, by our plane-wave PAW DFT code. That relaxed the cell's atoms again at its volume, to 0.003 eV/Å, and found its force constants by perturbation theory, at 300 eV and Γ. They were interpolated to 4×4×4 wavevectors. The long-ranged forces of the Born charges are left out in this cell, where the filled and empty levels at that k-point, which may be a defect's, lie within 0.5 eV, and the levels there are smeared by 0.05 eV. A mode's diffusivity sums its couplings to the others by the heat flux, and we gave that sum's delta function a Gaussian's standard deviation of 0.5 meV, which is four spacings of the lower half of the modes. The modes have Bose–Einstein statistics, and the structure is frozen at every temperature. Anharmonicity, the long free paths of sound waves, any electrons' heat and a film's interfaces are left out.", "known_error": "It usually reads low, and it failed its check on changes. For about 35 chalcogenide glasses and films at room temperature, it gave a median of about 0.75 of the measured value, and 0.6 to 1.15 for eight in ten. Most bulk selenides read about 0.7, as did Ge₂Sb₂Te₅, the best-measured film, while one laboratory's films and two Te-rich glasses mostly read high. It followed the changes among bulk Ge–Ga–Se glasses, but among like tellurides it did worse than assuming none. Other temperatures are unchecked, and many such glasses soften or crystallise below 600 K.", "at_300_k_w_per_m_k": 0.209, "along_x_y_and_z_at_300_k_w_per_m_k": [0.204, 0.228, 0.194], "by_temperature_w_per_m_k": {"100 K": 0.182, "150 K": 0.197, "200 K": 0.204, "250 K": 0.207, "300 K": 0.209, "400 K": 0.211, "500 K": 0.212, "600 K": 0.212}}, "run_times": ["r²SCAN+rVV10 relaxation, perturbation theory and Allen–Feldman sums in our DFT code (100 atoms): 636 s on 16 vCPUs (AMD EPYC)."]}